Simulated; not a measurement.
{"formula": "Ca2Au7Al12", "space_group": "P-3", "property": "Mössbauer parameters", "of": {"nucleus": "197Au"}, "method": {"name": "r²SCAN", "program": "dft", "known_error": "Those of linear gold(I) were 11 to 38% too small, and those of square-planar gold(III) up to 1.9 mm/s off, most of all where the measured one is near zero."}, "notes": ["Spin–orbit coupling is left out, which can move the gradients at and beside Au. In our tests it moved some heavy elements' by next to nothing, and Bi's in Bi₂Se₃ by over half.", "The line was fitted to shifts from −1.47 to +2.45 mm/s, so one outside that range may be further off."], "caution": "Some of these results are doubtful; see the notes after them.", "values": {"sites": {"Au1": {"isomer_shift_mm_per_s": null, "quadrupole_splitting_mm_per_s": 3.21, "Vzz_1e21_V_per_m2": 30.2, "asymmetry": 0, "Vzz_axis": "along c"}, "Au2": {"isomer_shift_mm_per_s": null, "quadrupole_splitting_mm_per_s": 1.25, "Vzz_1e21_V_per_m2": 10.8, "asymmetry": 0.75, "Vzz_axis": "at 17° to its shortest bond (to Al)"}}}, "structure": {"cell": {"a": 10.457, "c": 4.081}, "sites": [["Ca", "2d", "1/3", "2/3", 0.2391], ["Au", "1a", 0, 0, 0], ["Au", "6g", 0.1226, 0.4116, 0.7374], ["Al", "6g", 0.0501, 0.616, 0.7506], ["Al", "6g", 0.1147, 0.8468, 0.2347]], "relaxed_in": "r²SCAN", "starting_structure": "a calculated one from the Alexandria database"}, "ground_state": {"method": "r²SCAN", "program": "dft", "energy_above_hull_meV_per_atom": 50, "magnetic_order": "none"}, "notes_on_the_results": {"notes": ["The parameters are for atoms at rest. Velocities are for the γ ray of 77.3 keV. The splitting has the sign of eQVzz, for the ground level's tabulated quadrupole moment Q of +547 mb (Stone, IAEA, INDC(NDS)-0833, 2021). A site's number counts its element's sites in the structure's order.", "At Au1 the isomer shift comes out as +6.11 mm/s.", "At Au2 the isomer shift comes out as +5.40 mm/s.", "At Au2, a coarser mesh of k-points changes the quadrupole splitting by 0.08 mm/s.", "By Löwdin's projections in the DFT code, Au1's d orbitals hold 9.56 electrons, and dxy + dx²−y² − (dxz + dyz)/2 − dz² is −0.10, with z along the axis of Vzz; Au2's d orbitals hold 9.53 electrons, and dxy + dx²−y² − (dxz + dyz)/2 − dz² is −0.03, with z along the axis of Vzz. These counts move charge from anions to cations, so they compare only between sites with like neighbours, and to about 0.03 electron. A positive imbalance makes Vzz more positive, but uneven p orbitals, which aren't counted, often outweigh it.", "The isomer shift is against a source in Pt, from the density at the nucleus by a straight line that is fitted to the measured shifts of 12 sites. It misses those by nearly a fifth of their range, so the shift isn't given as a value."]}, "run_times": {"this_property": ["r²SCAN single point with electric field gradients (21 atoms, 468 k-points): 2.3 min on 4 vCPUs (Intel Xeon).", "r²SCAN single point with electric field gradients on a coarser k-mesh as a check (21 atoms, 300 k-points): 51 s on 4 vCPUs (Intel Xeon).", "r²SCAN single point (21 atoms, 300 k-points): 25 s on 16 vCPUs (AMD EPYC).", "Together these used 19 vCPU-minutes."]}}